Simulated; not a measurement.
{"formula": "MoO(PO4)", "space_group": "Pnma", "property": "magnetic ordering temperature, exchange couplings and magnons", "method": {"name": "r²SCAN+U (U = 2.7 eV on Mo) fit to collinear orders' energies, with a classical Monte Carlo", "program": "The DFT code and UppASD 6.0.2", "known_error": "On oxides and fluorides with a U it was mostly too low, and came within a quarter of the measured ordering temperature for 7 of 9 in our first test but only 1 of 11 in a second, where it gave 0.1 to 2 times the measured one, and it was far too high for a ferromagnetic iodide."}, "notes": ["The couplings are from the energies of collinear orders, with the relaxed crystal held. 15 runs were made, in cells of up to 56 atoms. The k-meshes have 16 to 36 points.", "The magnons are from linear spin-wave theory without anisotropy.", "The Curie–Weiss temperature is much rougher than an ordering temperature, and can have the wrong sign where couplings compete.", "A coupling's neighbours are the number of such pairs that an atom of its first site has, on average.", "With the same couplings, quantum spins S would have mean-field and Curie–Weiss temperatures (S + 1)/S times as large as these classical ones.", "With a U the couplings and magnons may still be too strong. Classical spins order too low, which can hide that in the temperature.", "The remaining notes are on the crystal's structure and ground state.", "The gap in r²SCAN+U may be too narrow, but a U on Mo or W can also open a gap in a crystal that is really a metal.", "r²SCAN+U can choose the wrong magnetic order, or give one to a crystal that really has none.", "A U can give moments to a compound with one d electron that really has none, as it does the metal SrVO₃, and VO₂, whose ions really pair."], "caution": "The crystal's structure or ground state is in some doubt; see the notes after the results.", "values": {"neel_temperature_K": 8.7, "mean_field_temperature_K": 26, "curie_weiss_temperature_K": -24, "model_keeps_the_order": true, "magnon_bandwidth_meV": 14, "fastest_magnon_speed_km_per_s": 5.5, "slowest_magnon_speed_km_per_s": 1.7, "mean_spins_with_what_they_induce_μB": {"Mo": 1.0}, "chief_couplings": [{"pair": "Mo–Mo", "distance_Å": 3.83, "neighbours": 2, "spins": "parallel", "J_meV": 0.32}, {"pair": "Mo–Mo", "distance_Å": 5.31, "neighbours": 2, "spins": "opposed", "J_meV": -3.3}, {"pair": "Mo–Mo", "distance_Å": 6.37, "neighbours": 2, "spins": "parallel", "J_meV": -0.21}, {"pair": "Mo–Mo", "distance_Å": 7.17, "neighbours": 2, "spins": "opposed", "J_meV": 0.03}]}, "measured": ["Measured on MoOPO4 (P4/n): Curie-Weiss temperature -6 K (give or take 1, along c, from the magnetic susceptibility, on a single crystal).", "Measured on MoOPO4 (P4/n): Néel temperature 16.2 K (by neutron diffraction, on a single crystal)."], "structure": {"cell": {"a": 7.632, "b": 6.366, "c": 7.38}, "sites": [["Mo", "4c", 0.1717, 0.25, 0.227], ["P", "4c", 0.3765, 0.25, 0.6204], ["O", "4c", 0.0474, 0.25, 0.9901], ["O", "4c", 0.2182, 0.25, 0.4933], ["O", "4c", 0.3871, 0.25, 0.1719], ["O", "8d", 0.1289, 0.5581, 0.2456]], "relaxed_in": "r²SCAN+U (U = 2.7 eV on Mo)", "starting_structure": "a calculated one from the Alexandria database"}, "ground_state": {"method": "r²SCAN+U", "program": "dft", "energy_above_hull_meV_per_atom": 8, "magnetic_order": "antiferromagnetic"}, "notes_on_the_results": {"notes": ["They are fitted to E = −Σ J e·e over pairs of unit vectors, so a positive J favours parallel spins. There are 7 couplings, out to 7.2 Å, which take in those of longer bonds. Of the couplings, 3 are too small to tell from none, and taken as none. The fit misses the energies by 0.03 meV per spin, where those energies span 7.1 meV per spin.", "All of one atom's couplings add up to: Mo +6.75 meV. In such a sum each counts as positive where it favours this order. In the model, parallel spins lie 6.5 meV per spin above this order, with the structure held.", "In the model this order is stable against every small turn, so no spiral, canting or other order lies lower.", "The remaining notes are on the crystal's structure and ground state.", "The crystal lies 8 meV per atom above another structure of this formula, one from the Materials Project in space group P4/n."]}, "run_times": {"this_property": ["r²SCAN+U single point, 3 runs (28 atoms, 36 k-points, spin-polarised): 25 to 40 s each on 4 vCPUs (AMD EPYC), summing to 1.7 min.", "r²SCAN+U single point, 12 runs (spin-polarised): from 10 s (28 atoms, 36 k-points) to 30 s (56 atoms, 18 k-points) on 16 vCPUs (AMD EPYC), summing to 4.2 min.", "UppASD, classical Heisenberg Monte Carlo temperature scan with the model's ground state and spin waves (4 spins and 16 couplings per cell, supercells of some thousands of spins): 28 s on 16 vCPUs (AMD EPYC).", "Together these used 81 vCPU-minutes."]}}